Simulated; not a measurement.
{"formula": "Sr2Al3Si", "space_group": "Pmm2", "property": "electric field gradients and quadrupole couplings", "method": {"name": "r²SCAN", "program": "dft", "known_error": "In our tests on 74 crystals, 83 quadrupole couplings of various elements lay typically 10% from the measured ones, and within 25% four times in five, though small ones can be far off."}, "notes": ["The gradients are for atoms at rest. Vzz is the tensor's principal value of largest size. A coupling is the size of eQVzz/h, for the isotope's tabulated quadrupole moment Q (Stone, IAEA, INDC(NDS)-0833, 2021). A site's number counts its element's sites in the structure's order."], "caution": "Some of these results are doubtful; see the notes after them.", "structure": {"cell": {"a": 4.379, "b": 4.814, "c": 7.58}, "sites": [["Sr", "1a", 0, 0, 0], ["Sr", "1c", 0.5, 0, 0.491], ["Al", "1b", 0, 0.5, 0.3261], ["Al", "1b", 0, 0.5, 0.6646], ["Al", "1d", 0.5, 0.5, 0.8336], ["Si", "1d", 0.5, 0.5, 0.1606]], "relaxed_in": "r²SCAN", "starting_structure": "a calculated one from the Alexandria database"}, "values": {"sites": {"Sr1": {"Vzz_1e21_V_per_m2": -0.73, "asymmetry": 0.88, "isotope": "87Sr", "quadrupole_coupling_size_MHz": 5.35, "highest_NQR_line_MHz": 0.834}, "Sr2": {"Vzz_1e21_V_per_m2": -1.14, "asymmetry": 0.06, "isotope": "87Sr", "quadrupole_coupling_size_MHz": 8.44, "highest_NQR_line_MHz": 1.41}, "Al1": {"Vzz_1e21_V_per_m2": -1.12, "asymmetry": 0.61, "Vzz_axis": "along c (towards a neighbouring Al)", "isotope": "27Al", "quadrupole_coupling_size_MHz": 3.97, "highest_NQR_line_MHz": 1.12}, "Al2": {"Vzz_1e21_V_per_m2": 2.22, "asymmetry": 0.23, "Vzz_axis": "along b", "isotope": "27Al", "quadrupole_coupling_size_MHz": 7.88, "highest_NQR_line_MHz": 2.34}, "Al3": {"Vzz_1e21_V_per_m2": 2.34, "asymmetry": 0.63, "Vzz_axis": "along b", "isotope": "27Al", "quadrupole_coupling_size_MHz": 8.3, "highest_NQR_line_MHz": 2.33}, "Si": {"Vzz_1e21_V_per_m2": -0.79, "asymmetry": 0.28}}}, "ground_state": {"method": "r²SCAN", "program": "dft", "energy_above_hull_meV_per_atom": 13, "magnetic_order": "none"}, "notes_on_the_results": {"notes": ["By Löwdin's projections, Al1's p orbital along the axis of Vzz holds 0.75 electrons, and the two across it 0.76 each on average; Al2's p orbital along the axis of Vzz holds 0.81 electrons, and the two across it 0.80 each on average; Al3's p orbital along the axis of Vzz holds 0.80 electrons, and the two across it 0.77 each on average. These counts move charge from anions to cations, so they compare only between sites with like neighbours, and to about 0.03 electron. In our tests an imbalance of under 0.2 electron followed the gradient poorly.", "At Sr1, Sr2 and Si, a coarser mesh of k-points may change the gradient by up to a quarter, or by 0.04 × 10²¹ V/m² where it is small.", "Where the asymmetry is near 1, Vzz's sign and axis say little."]}, "run_times": {"this_property": ["r²SCAN single point with electric field gradients (6 atoms, 2,464 k-points): 13 s on 16 vCPUs (AMD EPYC).", "r²SCAN single point with electric field gradients (6 atoms, 1,176 k-points): 33 s on 4 vCPUs (AMD EPYC).", "r²SCAN single point (6 atoms, 560 k-points): 19 s on 4 vCPUs (AMD EPYC).", "Together these used 6.9 vCPU-minutes."]}}